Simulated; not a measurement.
{"formula": "SrGaO(BO3)", "space_group": "Pccn", "property": "large polarons", "method": {"name": "r²SCAN, by Fröhlich's model and Feynman's solution of it, from the band masses, the Born charges and the vibrations at Γ", "program": "dft", "known_error": "In our tests on six simple semiconductors and halides, the electrons' coupling lay within 20% of the value that follows from measurements in five (listed by Devreese, arXiv:cond-mat/0004497) and was half of it in CuCl (whose measured phonon we took from memory), and holes, edges of d or f bands and compounds of Pb, Bi or Po weren't tested."}, "notes": ["Masses are in electron masses, at the polar phonons' energy from each band edge, and α is the Fröhlich coupling. The model leaves out short-range forces, which can trap a carrier whatever its α.", "The remaining notes are on the crystal's structure and ground state.", "The gap in r²SCAN is typically 20 to 30% too narrow, by our tests."], "caution": "Some of these results are doubtful; see the notes after them.", "values": {"electron_frohlich_coupling": 2.94, "electron_polaron_binding_meV": 153, "electron_polaron_mass_m_e": 0.95, "hole_frohlich_coupling": 10.2, "hole_polaron_binding_meV": null, "hole_polaron_mass_m_e": null, "mean_longitudinal_polar_phonon_meV": 50}, "structure": {"cell": {"a": 8.943, "b": 15.324, "c": 5.809}, "sites": [["Sr", "8e", 0.1171, 0.1489, 0.1121], ["Ga", "8e", 0.2387, 0.5512, 0.1292], ["B", "8e", 0.019, 0.6437, 0.8671], ["O", "8e", 0.0708, 0.6177, 0.0818], ["O", "8e", 0.0969, 0.6236, 0.6676], ["O", "8e", 0.1113, 0.1893, 0.6484], ["O", "8e", 0.2259, 0.0196, 0.8812]], "relaxed_in": "r²SCAN", "starting_structure": "a measured one from the Crystallography Open Database"}, "ground_state": {"method": "r²SCAN", "program": "dft", "energy_above_hull_meV_per_atom": 0, "magnetic_order": "none"}, "notes_on_the_results": {"notes": ["ε∞ is 2.73 and ε₀ is 7.48, and 1/ε∞ − 1/ε₀, as a mean over directions, is 0.230. The longitudinal polar modes that screen most lie between 16 and 166 meV. One mean stands for them only roughly.", "Electrons, at Γ: the conductivity mass is 0.51, and α uses ⟨√m⟩² = 0.52. Summed over the polar modes, α is 2.94, and with a mean phonon of 50 meV the length √(ħ/2mω) is 12.2 Å. The polaron is bound by 153 meV, and its mass is 0.95.", "Holes, at Γ: the conductivity mass is 4.8, and α uses ⟨√m⟩² = 6.2, over 2 bands. Summed over the polar modes, α is 10.20, and with a mean phonon of 49 meV the length √(ħ/2mω) is 3.5 Å. The polaron is bound by 688 meV, and its mass is 3900. With the band's anisotropy, the coupling is taken to add to the polaron's mass as α = 15.06 would in a round band. The bands' mixing, which is left out, would make the polaron heavier. By direction and band, the masses run from about 1.8 to 100 or more, so one mass stands for them only roughly. The polaron's binding and mass count as no value, since so strongly coupled a carrier may well trap itself and hop, which a large polaron's model doesn't describe."]}, "run_times": {"this_property": ["r²SCAN DFPT Γ-point phonons, permittivity and Born charges with their ground state (56 atoms, 12 k-points, further k-points of its own for the field's response): 3.7 min on 16 vCPUs (AMD EPYC).", "r²SCAN single point with band energies, 4 runs (56 atoms, 12 k-points): from 13 s (bands at 5 k-points) to 50 s (bands at 56 k-points) on 16 vCPUs (AMD EPYC), summing to 91 s.", "Together these used 84 vCPU-minutes."]}}